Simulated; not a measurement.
{"material": "amorphous SiO₂/largely crystalline HfO₂ with an oxide layer of 75% Ta and 25% Mg", "family": "dipole layers between amorphous silica and largely crystalline hafnia", "design": {"dopant": "Mg", "codopant": "Ta", "share": 75}, "added_cations_1e14_per_cm2": {"Mg": 1.81, "Ta": 5.44}, "method": "Learned potentials made this structure. NEP89 quenched the two films, and PET-MAD relaxed them, and then, with every mass set to 25 u, melted the middle of the stack at 5000 K, held it at 3200 K for 4.5 ps, cooled it to 1400 K in 9 ps and then to 100 K, and relaxed it. r²SCAN at 500 eV (PAW, Γ point, dipole correction) then relaxed it for up to 12 steps, towards 0.12 eV/Å. Atoms tagged 0 stayed where the potentials put them, and those tagged 2 moved as one body. The undoped stacks' and crystalline oxides' values were calculated beforehand in the DFT code, with the same PAW files. A threshold shift is the vacuum step of a blank, which is the same stack with a layer of HfO₂, less this stack's.", "check_against_measurements": "This method missed its check: for six elements, differences between mean shifts were 0.32 V off, where 0.25 was allowed and predicting no change gives 0.44. That supports a large change's direction, and not its size. The other quantities are unchecked.", "limits": "There is no silicon channel, gate metal or fixed charge, and the layer was put at the interface by hand. The potentials have no explicit long-range electrostatics. PET-MAD's energies favour large dipoles more than r²SCAN's do, so it probably exaggerates differences between layers. The slab's free faces can set its gap. The melt's height is fixed by an assumed volume for each oxide, which the added thickness mostly repeats.", "note": "This is one small glass. Its step scatters from glass to glass by 0.6 to 1.2 V, depending on the layer, so only the mean of many is a prediction. A state's shares are as the DFT code divides it among the atoms, and another division would give other shares.", "zero_of_the_shifts": "The blank only adds HfO₂ to HfO₂, which should shift nothing, yet its vacuum step lies 0.26 ± 0.05 V from that of the stack with no layer, for an unknown cause. So the zero of these shifts is unsure by about that much, and those from the blank were mostly more negative than the measured ones. This layer's mean shift is negative from the blank and positive from the stack with no layer, so the calculation doesn't show which way it moves a threshold.", "threshold_shift_of_all_cells_V": {"mean": -0.148, "standard_error": 0.067, "cells": 127, "mean_from_the_stack_with_no_layer": 0.116}, "r2SCAN": {"vacuum_step_hafnia_less_silica_eV": -1.858, "slab_gap_eV": 3.775, "highest_filled_state_shares": {"O": 0.95, "Si": 0.0, "Hf": 0.04, "Ta": 0.01, "Mg": 0.0}, "lowest_empty_state_shares": {"O": 0.34, "Si": 0.0, "Hf": 0.07, "Ta": 0.59, "Mg": 0.01}, "threshold_shift_V": 0.804, "largest_force_left_eV_per_angstrom": 0.335, "dopants": {"Mg": {"effective_coordination_number": 4.27, "oxygen_bond_angstrom": 2.006, "share_of_its_oxygens_on_Si": 0.14, "share_of_its_oxygens_on_Hf": 0.57}, "Ta": {"effective_coordination_number": 5.52, "oxygen_bond_angstrom": 1.979, "share_of_its_oxygens_on_Si": 0.0, "share_of_its_oxygens_on_Hf": 0.77}}, "Si_O_Si_bridges": 46, "oxygens_on_one_Si": 4, "O_O_bonds": 0}, "structure_from_the_learned_potentials": {"cell_angstrom": [10.5, 10.5, 29.0], "elements": "O Si O O O Si Si Si Si O O Si O O Si O O Si O O O Si O O O O O Si Si Si O O O O O Si O Si O Si O O O Si Si O O O Si Si O O Si O Si O O O O O O Si O O Si O O O O O O Si Hf O O Hf O Hf O Hf O O Hf O Hf O O O O O Hf Hf Hf O O Hf O O O Hf O Hf O Hf O O O O Hf Hf Hf Hf O Hf O O O Hf O O O O O Hf O Hf O O O O Hf O O O O Hf O O O O O Hf O O O O Ta O Ta O O O O O O Ta Mg O Ta O O O Ta O O O Ta O Mg", "tags": "0001011010000111101011011110001101000101110000011001111010000110010101112222112111222211111122212211222211112211122221122121221111122111212222111111111111111111111111111", "positions_angstrom": [[9.705, 2.914, 5.129], [5.353, 4.503, 6.54], [2.316, 9.972, 5.653], [6.163, 3.46, 10.382], [0.91, 6.389, 7.469], [9.142, 6.222, 11.77], [3.825, 1.256, 13.335], [0.956, 6.766, 5.87], [1.521, 7.185, 11.501], [6.154, 0.969, 7.735], [7.594, 1.298, 5.567], [10.492, 2.656, 8.279], [0.578, 3.699, 7.184], [7.436, 8.648, 9.797], [4.77, 2.67, 10.769], [1.546, 7.305, 9.869], [1.837, 10.208, 10.259], [9.18, 1.547, 5.905], [5.47, 10.214, 9.95], [6.654, 5.392, 6.16], [3.055, 7.852, 16.009], [1.596, 10.028, 11.862], [1.204, 1.643, 8.657], [10.485, 10.139, 12.146], [6.071, 8.863, 12.095], [4.806, 1.769, 12.118], [9.236, 4.604, 11.879], [7.882, 5.614, 7.166], [3.874, 9.891, 6.19], [2.011, 6.292, 8.655], [2.445, 5.901, 11.839], [6.37, 6.161, 9.85], [5.508, 2.968, 6.022], [2.082, 8.522, 12.219], [10.183, 0.298, 5.556], [0.75, 9.684, 6.119], [4.953, 0.424, 5.487], [7.644, 7.124, 9.429], [9.308, 1.839, 7.504], [2.349, 4.535, 10.971], [9.825, 0.206, 9.731], [3.751, 3.843, 11.143], [0.666, 5.363, 5.047], [6.073, 1.426, 6.169], [3.725, 6.947, 6.352], [9.153, 5.271, 6.321], [5.13, 4.514, 8.161], [2.135, 4.855, 9.38], [10.072, 3.418, 11.186], [10.303, 4.247, 5.862], [4.221, 5.457, 5.895], [9.917, 3.408, 9.575], [0.817, 0.123, 9.072], [7.819, 0.128, 11.403], [6.315, 4.631, 9.272], [3.804, 10.355, 7.754], [9.545, 2.015, 11.752], [2.442, 7.147, 5.416], [4.506, 8.368, 6.115], [0.769, 9.697, 7.752], [0.193, 8.203, 5.653], [6.673, 9.612, 10.827], [4.642, 0.142, 14.151], [7.91, 7.113, 7.816], [4.909, 0.551, 8.704], [0.062, 6.909, 12.134], [7.689, 4.542, 8.387], [4.285, 1.858, 9.454], [3.37, 6.848, 7.949], [2.437, 0.605, 12.726], [8.942, 6.563, 10.194], [9.386, 0.482, 11.271], [1.058, 6.432, 23.515], [1.049, 2.429, 21.946], [1.057, 4.955, 22.131], [4.555, 1.178, 23.527], [0.431, 0.715, 19.541], [2.124, 10.163, 18.715], [2.807, 5.281, 23.947], [1.171, 2.545, 19.769], [9.961, 0.388, 14.918], [5.692, 0.793, 19.348], [6.305, 3.841, 22.421], [6.307, 0.029, 23.953], [1.054, 1.174, 23.526], [8.053, 10.208, 22.132], [8.299, 7.611, 15.293], [6.24, 7.997, 17.221], [7.759, 0.08, 16.962], [2.716, 6.341, 20.071], [3.122, 4.968, 18.58], [4.744, 2.416, 19.801], [8.056, 6.43, 23.517], [4.552, 7.678, 21.939], [1.055, 10.21, 22.125], [6.904, 8.125, 13.696], [2.804, 2.471, 23.901], [8.051, 2.431, 21.941], [7.97, 2.52, 18.712], [8.98, 0.849, 18.615], [6.308, 7.721, 23.894], [8.055, 1.179, 23.525], [4.556, 10.206, 22.138], [2.805, 3.839, 22.425], [9.994, 3.603, 20.23], [1.271, 5.849, 17.958], [2.911, 3.718, 20.265], [10.232, 10.34, 17.291], [6.305, 9.092, 22.422], [9.804, 9.095, 22.411], [4.22, 7.781, 19.824], [7.92, 6.426, 16.939], [1.79, 3.491, 17.953], [4.556, 6.425, 23.522], [2.799, 7.724, 23.892], [9.798, 2.475, 23.903], [8.051, 7.68, 21.932], [0.793, 7.198, 19.91], [2.597, 8.972, 20.337], [9.806, 5.286, 23.945], [4.555, 4.954, 22.132], [4.476, 3.399, 18.053], [9.806, 7.726, 23.882], [4.422, 3.223, 15.941], [4.552, 2.427, 21.942], [2.804, 9.092, 22.417], [6.318, 5.585, 16.016], [2.946, 1.315, 19.456], [9.604, 6.198, 19.934], [6.124, 8.437, 20.087], [8.2, 7.835, 19.729], [9.807, 0.031, 23.943], [6.306, 5.279, 23.945], [9.95, 8.726, 20.322], [5.236, 7.753, 14.718], [8.154, 4.278, 19.539], [2.801, 0.029, 23.946], [8.945, 8.0, 17.682], [8.055, 4.958, 22.13], [1.058, 7.68, 21.928], [6.302, 2.472, 23.896], [9.804, 3.843, 22.426], [6.266, 3.786, 20.314], [1.298, 8.291, 18.17], [7.96, 6.785, 12.686], [7.631, 9.84, 14.504], [4.905, 6.755, 16.297], [7.842, 9.846, 19.252], [1.321, 7.328, 16.467], [3.699, 5.162, 16.212], [3.39, 2.397, 14.44], [0.667, 3.03, 15.395], [0.267, 8.493, 15.556], [2.24, 0.359, 16.61], [5.25, 0.167, 16.672], [0.362, 4.258, 16.831], [6.371, 0.769, 15.146], [4.098, 9.263, 18.402], [6.054, 9.866, 18.162], [6.084, 2.677, 15.38], [10.27, 2.303, 17.551], [1.153, 3.6, 11.514], [0.578, 1.217, 16.113], [0.612, 5.725, 15.607], [9.112, 4.772, 17.393], [4.452, 6.491, 18.257], [8.97, 9.376, 15.911], [7.328, 6.071, 18.867], [3.798, 9.765, 15.672]]}, "structure_after_r2SCAN": {"cell_angstrom": [10.5, 10.5, 29.0], "elements": "O Si O O O Si Si Si Si O O Si O O Si O O Si O O O Si O O O O O Si Si Si O O O O O Si O Si O Si O O O Si Si O O O Si Si O O Si O Si O O O O O O Si O O Si O O O O O O Si Hf O O Hf O Hf O Hf O O Hf O Hf O O O O O Hf Hf Hf O O Hf O O O Hf O Hf O Hf O O O O Hf Hf Hf Hf O Hf O O O Hf O O O O O Hf O Hf O O O O Hf O O O O Hf O O O O O Hf O O O O Ta O Ta O O O O O O Ta Mg O Ta O O O Ta O O O Ta O Mg", "tags": "0001011010000111101011011110001101000101110000011001111010000110010101112222112111222211111122212211222211112211122221122121221111122111212222111111111111111111111111111", "positions_angstrom": [[9.705, 2.914, 5.129], [5.353, 4.503, 6.54], [2.316, 9.972, 5.653], [6.185, 3.422, 10.367], [0.91, 6.389, 7.469], [9.218, 6.144, 11.684], [3.922, 1.147, 13.29], [0.956, 6.766, 5.87], [1.544, 7.163, 11.496], [6.154, 0.969, 7.735], [7.594, 1.298, 5.567], [10.492, 2.656, 8.279], [0.578, 3.699, 7.184], [7.504, 8.58, 9.873], [4.807, 2.624, 10.772], [1.558, 7.298, 9.873], [1.879, 10.208, 10.233], [9.18, 1.547, 5.905], [5.533, 10.197, 9.921], [6.654, 5.392, 6.16], [2.862, 7.5, 15.871], [1.648, 10.016, 11.832], [1.204, 1.643, 8.657], [10.544, 10.105, 12.124], [5.996, 8.753, 12.058], [4.899, 1.631, 12.054], [9.364, 4.549, 11.892], [7.882, 5.614, 7.166], [3.874, 9.891, 6.19], [2.011, 6.292, 8.655], [2.431, 5.853, 11.847], [6.411, 6.127, 9.877], [5.508, 2.968, 6.022], [2.131, 8.503, 12.204], [10.183, 0.298, 5.556], [0.75, 9.684, 6.119], [4.953, 0.424, 5.487], [7.694, 7.076, 9.434], [9.308, 1.839, 7.504], [2.392, 4.485, 10.968], [9.839, 0.177, 9.737], [3.801, 3.795, 11.193], [0.666, 5.363, 5.047], [6.073, 1.426, 6.169], [3.725, 6.947, 6.352], [9.153, 5.271, 6.321], [5.13, 4.514, 8.161], [2.175, 4.856, 9.389], [10.138, 3.337, 11.185], [10.303, 4.247, 5.862], [4.221, 5.457, 5.895], [9.919, 3.384, 9.584], [0.828, 0.12, 9.069], [7.841, 0.038, 11.462], [6.319, 4.61, 9.269], [3.804, 10.355, 7.754], [9.561, 1.956, 11.759], [2.442, 7.147, 5.416], [4.506, 8.368, 6.115], [0.769, 9.697, 7.752], [0.193, 8.203, 5.653], [6.681, 9.549, 10.851], [4.562, -0.087, 14.101], [7.91, 7.113, 7.816], [4.909, 0.551, 8.704], [0.069, 6.924, 12.114], [7.689, 4.542, 8.387], [4.274, 1.844, 9.454], [3.37, 6.848, 7.949], [2.467, 0.599, 12.715], [9.029, 6.457, 10.105], [9.401, 0.418, 11.283], [0.844, 5.837, 23.464], [0.836, 1.835, 21.896], [0.844, 4.36, 22.08], [4.342, 0.583, 23.477], [0.181, 0.219, 19.287], [1.916, 9.567, 18.608], [2.594, 4.686, 23.896], [0.99, 1.942, 19.827], [9.81, -0.41, 14.731], [5.445, 0.286, 19.193], [6.092, 3.246, 22.37], [6.094, -0.565, 23.903], [0.841, 0.58, 23.476], [7.84, 9.613, 22.082], [7.95, 6.946, 15.219], [5.923, 7.379, 17.12], [7.534, -0.572, 16.864], [2.431, 5.739, 19.993], [2.788, 4.42, 18.456], [4.504, 1.907, 19.712], [7.843, 5.836, 23.467], [4.339, 7.084, 21.889], [0.842, 9.615, 22.075], [6.673, 7.672, 13.549], [2.591, 1.877, 23.851], [7.838, 1.836, 21.891], [7.771, 1.945, 18.706], [8.744, 0.279, 18.406], [6.095, 7.126, 23.844], [7.842, 0.584, 23.475], [4.343, 9.611, 22.088], [2.592, 3.244, 22.375], [9.777, 3.01, 20.213], [0.899, 5.205, 17.871], [2.719, 3.137, 20.198], [10.024, 9.662, 17.151], [6.092, 8.498, 22.372], [9.592, 8.501, 22.361], [3.981, 7.17, 19.779], [7.558, 5.792, 16.863], [1.322, 2.835, 17.989], [4.343, 5.831, 23.472], [2.586, 7.129, 23.842], [9.585, 1.88, 23.853], [7.838, 7.086, 21.882], [0.559, 6.627, 19.824], [2.33, 8.364, 20.271], [9.594, 4.691, 23.894], [4.342, 4.36, 22.081], [4.195, 2.906, 17.938], [9.593, 7.131, 23.832], [4.704, 3.083, 15.924], [4.339, 1.832, 21.891], [2.591, 8.497, 22.367], [5.796, 4.878, 16.047], [2.72, 0.687, 19.469], [9.361, 5.622, 19.873], [5.895, 7.868, 20.009], [7.974, 7.262, 19.649], [9.594, -0.564, 23.892], [6.093, 4.684, 23.895], [9.739, 8.158, 20.243], [5.05, 6.999, 14.522], [7.961, 3.709, 19.483], [2.588, -0.566, 23.895], [8.6, 7.368, 17.598], [7.842, 4.363, 22.079], [0.845, 7.085, 21.878], [6.089, 1.877, 23.846], [9.591, 3.248, 22.376], [6.042, 3.205, 20.258], [1.164, 7.626, 18.045], [7.939, 6.631, 12.5], [7.434, 9.25, 14.472], [4.512, 6.375, 16.229], [7.622, 9.287, 19.17], [1.208, 6.58, 16.36], [3.112, 4.909, 16.314], [3.719, 2.391, 14.333], [0.761, 2.349, 15.314], [0.008, 7.66, 15.54], [2.008, -0.212, 16.551], [5.035, -0.555, 16.588], [0.056, 3.564, 16.695], [6.275, 0.207, 15.245], [3.879, 8.67, 18.395], [5.821, 9.282, 18.136], [6.22, 2.06, 15.754], [9.679, 1.664, 17.001], [1.228, 3.487, 11.466], [0.338, 0.558, 15.9], [0.368, 5.02, 15.498], [8.802, 4.19, 17.272], [4.224, 5.883, 18.267], [8.77, 8.673, 15.837], [7.074, 5.488, 18.821], [3.521, 9.457, 15.48]]}, "run_times": ["melt and quench of 2 cells with the learned potential PET-MAD, 64 runs (169 atoms): 2,224 to 4,476 s each on 4 vCPUs (AMD EPYC, Intel Xeon).", "r²SCAN relaxation, 128 runs (169 atoms): 119 to 1,225 s each on 16 vCPUs (AMD EPYC, Intel Xeon).", "HSE06 single point, 4 runs (169 atoms): 440 to 830 s each on 16 vCPUs (AMD EPYC, Intel Xeon)."]}